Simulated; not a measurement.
{"formula": "Ca7Si3N2", "space_group": "P2/m", "property": "band gap", "method": {"name": "HSE06, without phonons or spin–orbit coupling", "program": "dft", "known_error": "In our tests HSE06 closed several narrow gaps, of up to 0.3 eV, and an optical one of 0.75 eV. A zero can also be false where the real crystal has a lower symmetry."}, "notes": ["The calculation keeps the crystal's symmetry, so it could miss a gap that needs orbitals or charges to order, or atoms to pair."], "structure": {"cell": {"a": 4.751, "b": 4.775, "c": 11.877, "beta": 100.37}, "sites": [["Ca", "1a", 0, 0, 0], ["Ca", "2m", 0.1902, 0, 0.402], ["Ca", "2m", 0.4116, 0, 0.8049], ["Ca", "2n", 0.0881, 0.5, 0.1907], ["Si", "1e", 0.5, 0.5, 0], ["Si", "2n", 0.3393, 0.5, 0.5695], ["N", "2m", 0.0932, 0, 0.2092]], "relaxed_in": "r²SCAN", "starting_structure": "a calculated one from the Alexandria database"}, "values": {"band_gap_eV": 0.0}, "ground_state": {"method": "r²SCAN", "program": "dft", "energy_above_hull_meV_per_atom": 80, "band_gap_eV": 0.0, "magnetic_order": "none"}, "run_times": {"this_property": ["HSE06 single point with band energies (12 atoms, 60 k-points, bands at 7 k-points): 39 s on 16 vCPUs (Intel Xeon)."]}}